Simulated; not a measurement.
{"formula": "Hf3MnIr2", "space_group": "P4/mmm", "property": "Mössbauer parameters", "of": {"nucleus": "193Ir"}, "method": {"name": "r²SCAN", "program": "dft", "known_error": "These runs use's own PAW data, which differ from the ground state's."}, "notes": ["Spin–orbit coupling is left out, which can move the gradients at and beside Hf and Ir. In our tests it moved some heavy elements' by next to nothing, and Bi's in Bi₂Se₃ by over half."], "values": {"sites": {"Ir": {"isomer_shift_mm_per_s": 1.43, "quadrupole_splitting_mm_per_s": -2.04, "Vzz_1e21_V_per_m2": -13.2, "asymmetry": 0, "Vzz_axis": "along c"}}}, "structure": {"cell": {"a": 3.259, "c": 9.483}, "sites": [["Hf", "1a", 0, 0, 0], ["Hf", "2g", 0, 0, 0.3413], ["Mn", "1d", 0.5, 0.5, 0.5], ["Ir", "2h", 0.5, 0.5, 0.1659]], "relaxed_in": "r²SCAN", "starting_structure": "a calculated one from the Alexandria database"}, "ground_state": {"method": "r²SCAN", "program": "dft", "energy_above_hull_meV_per_atom": null, "magnetic_order": "none"}, "notes_on_the_results": {"notes": ["The parameters are for atoms at rest. Velocities are for the γ ray of 73 keV. The splitting has the sign of eQVzz, for the ground level's tabulated quadrupole moment Q of +751 mb (Stone, IAEA, INDC(NDS)-0833, 2021).", "By Löwdin's projections in the DFT code, Ir's d orbitals hold 8.00 electrons, and dxy + dx²−y² − (dxz + dyz)/2 − dz² is +0.08, with z along the axis of Vzz. These counts move charge from anions to cations, so they compare only between sites with like neighbours, and to about 0.03 electron. A positive imbalance makes Vzz more positive, but uneven p orbitals, which aren't counted, often outweigh it.", "The isomer shift is against Ir metal, from the density at the nucleus by a straight line that is fitted to the measured shifts of 7 sites. So few sites make the known error itself unsure, and five of them are complex ions, which we calculated in salts of our own choice.", "The remaining notes are on the crystal's structure and ground state.", "We don't give the energy above the hull, which is in doubt."]}, "run_times": {"this_property": ["r²SCAN single point with electric field gradients (6 atoms, 3,888 k-points): 2.5 min on 4 vCPUs (Intel Xeon).", "r²SCAN single point with electric field gradients on a coarser k-mesh as a check (6 atoms, 1,960 k-points): 55 s on 4 vCPUs (Intel Xeon).", "r²SCAN single point (6 atoms, 864 k-points): 29 s on 4 vCPUs (Intel Xeon).", "Together these used 16 vCPU-minutes."]}}